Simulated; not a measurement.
{"formula": "Mn3Ir", "space_group": "Pm-3m", "property": "dilute substitutional solute", "of": {"solute": "Zn"}, "method": {"name": "r²SCAN supercell, relaxed in a fixed cell and corrected for its strain", "program": "dft", "known_error": "In pure non-magnetic metals, plain r²SCAN missed 22 measured heats of solution by 0.13 eV on average and up to 0.5, 32 changes of volume by 0.6 Å³ and up to 3.8, with transition metals' the worst, and 18 bindings with a vacancy by 0.07 eV and up to 0.2, and all three heats at saturation were 0.3 to 0.7 eV too high; no compound was checked; no magnet was checked in this functional."}, "notes": ["One atom of Zn took the place of one of Mn or Ir in a ferrimagnetic supercell of 64 atoms that repeats every 10.7 Å, and the atoms were relaxed in the fixed cell. Each of three unlike sites was calculated.", "No site between the atoms was calculated. Each relaxation kept its starting symmetry, so a lower form with less would have been missed. Zero-point motion and the entropy of vibrations are left out.", "The values leave out spin–orbit coupling.", "The remaining notes are on the crystal's structure and ground state.", "r²SCAN can give a metal moments that are too large, or that the real one lacks, and can choose the wrong order.", "r²SCAN's large moments on Mn made several metals' volumes over 5% too large in our tests."], "caution": "The crystal's structure or ground state is in some doubt; see the notes after the results.", "structure": {"cell": {"a": 3.817}, "sites": [["Mn", "3c", 0, 0.5, 0.5], ["Ir", "1a", 0, 0, 0]], "relaxed_in": "r²SCAN", "starting_structure": "a calculated one from the Alexandria database"}, "values": {"replaces": "Mn", "heat_of_solution_from_its_element_eV": -0.19, "chemical_potential_of_the_replaced_atom_for_that_heat_from_its_element_eV": -0.23, "heat_of_solution_at_saturation_eV": -0.07, "change_of_volume_Å3_per_solute_atom": -0.6}, "ground_state": {"method": "r²SCAN", "program": "dft", "energy_above_hull_meV_per_atom": 0, "magnetic_order": "ferrimagnetic"}, "notes_on_the_results": {"notes": ["Its heat of solution on Mn is −0.19 eV, counted from hcp Zn (space group P6_3/mmc), so dissolving it gives off heat. That is for the growth of the host that favours the solute most, with a chemical potential, counted from the element at 0 K, of −0.23 eV for Mn, in equilibrium with solid Mn₂Ir from Alexandria. It would be −0.15 eV on Ir and 0.15 eV on Mn, in the growth that favours each. At saturation the heat on Mn is −0.07 eV, with chemical potentials, counted from the elements at 0 K, of −0.13 eV for Zn and −0.23 eV for Mn, in equilibrium with solid Mn₂Ir from Alexandria and solid Ir₂Zn₁₁ from the Materials Project. With little or no cost even then, it may dissolve far beyond the dilute limit, or form a compound that isn't listed.", "Relaxing moves the nearest atoms: 8 Mn by under 0.01 Å on average; 4 Ir by under 0.01 Å on average. By the cell's stress and the host's bulk modulus, each atom of Zn would shrink the crystal by 0.6 Å³, or 4% of a mean atom's volume. The Zn has next to no moment. It changes the crystal's net moment by −4.02 μB.", "The remaining notes are on the crystal's structure and ground state.", "A non-collinear magnetic order, of which none was calculated, is likely to be lower.", "In its magnetic order, a distortion strains the crystal by up to 2.2%, which is averaged out in the structure that is given."]}, "run_times": {"this_property": ["Choice of a supercell: 3 s on 16 vCPUs (AMD EPYC).", "r²SCAN single point, 3 runs (4 atoms, 3,072 k-points, spin-polarised): 15 to 20 s each on 4 vCPUs (AMD EPYC), summing to 51 s.", "r²SCAN single point, 3 runs (64 atoms, 192 k-points, spin-polarised): 2.3 to 3.8 min each on 16 vCPUs (AMD EPYC), summing to 8.6 min.", "r²SCAN relaxation in a fixed cell, 6 runs (64 atoms, 16 k-points, spin-polarised): from 43 s (3 steps) to 62 s (4 steps) on 16 vCPUs, summing to 5.5 min.", "Together these used 3.8 vCPU-hours.", "Its runs, timed or not, include those on the perfect crystal, but not any shared ones behind its elements' energies and its competing phases."]}}